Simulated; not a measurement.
{"formula": "YFeC2", "space_group": "Cc", "property": "Bader charges", "method": {"name": "r²SCAN, with Bader's analysis of the density", "program": "our DFT code", "known_error": "In our tests on over 100 crystals, our DFT code's and VASP's mean charges of an element differed by 0.01 e in the median, and by about 0.3 e at most, in perchlorates, where our DFT code's match a calculation with all the electrons."}, "notes": ["Sites are numbered by element in the order of the structure's list, and are given only where an element's atoms differ by 0.05 e or more.", "A Bader charge is not an oxidation state: in a salt it's usually smaller, and in an alloy it also counts how the atoms share the space.", "Our own script averages the atoms' charges, and gives any maximum of the density on a bond between two like atoms of a non-metal or metalloid to those atoms.", "Electrons between the atoms, as in an electride, count as an atom's unless the density has a maximum there.", "The remaining notes are on the crystal's structure and ground state.", "r²SCAN puts the magnetic metals Cr, Fe and Co too low in energy beside many of their compounds, so one that has been made can seem unstable, most of all where that element is among its competing phases.", "r²SCAN can give a metal moments that are too large, or that the real one lacks, and can choose the wrong order."], "structure": {"cell": {"a": 5.218, "b": 5.221, "c": 7.378, "beta": 101.25}, "sites": [["Y", "4a", 0, 0.0734, 0], ["Fe", "4a", 0.0432, 0.4407, 0.7063], ["C", "4a", 0.3185, 0.1917, 0.7846], ["C", "4a", 0.4727, 0.073, 0.9406]], "relaxed_in": "r²SCAN", "starting_structure": "a calculated one from the Alexandria database"}, "values": {"mean_charges_e": {"Y": 1.84, "Fe": 0.34, "C": -1.09}, "charges_of_unlike_sites_e": {"C1": -1.06, "C2": -1.12}, "mean_basin_volumes_Å3": {"Y": 13.7, "Fe": 12.8, "C": 11.4}}, "ground_state": {"method": "r²SCAN", "program": "our DFT code", "energy_above_hull_meV_per_atom": 23, "magnetic_order": "antiferromagnetic"}, "run_times": {"this_property": ["Our DFT code, r²SCAN single point with Bader charges (8 atoms, 960 k-points, spin-polarised): 76 s on 16 vCPUs (AMD EPYC)."]}}